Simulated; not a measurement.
{"formula": "Ag8SnSe6", "space_group": "Pmn2_1", "property": "electric field gradients and quadrupole couplings", "method": {"name": "r²SCAN", "program": "dft", "known_error": "In our tests on 74 crystals, 83 quadrupole couplings of various elements lay typically 10% from the measured ones, and within 25% four times in five, though small ones can be far off."}, "notes": ["The gradients are for atoms at rest. Vzz is the tensor's principal value of largest size. A site's number counts its element's sites in the structure's order.", "Spin–orbit coupling is left out, which can move the gradients at and beside Sn. In our tests it moved some heavy elements' by next to nothing, and Bi's in Bi₂Se₃ by over half.", "The remaining notes are on the crystal's structure and ground state.", "A crystal with this formula and space group has been made, but this one began from another, predicted structure, and needn't have the same arrangement of atoms.", "r²SCAN puts Cu's and Ag's filled d levels too high, so such a compound's gap is typically 0.6 to 1.1 eV too narrow, and can close."], "caution": "Some of these results are doubtful; see the notes after them.", "structure": {"cell": {"a": 8.06, "b": 7.844, "c": 11.019}, "sites": [["Ag", "2a", 0, 0.1218, 0], ["Ag", "2a", 0, 0.2104, 0.429], ["Ag", "4b", 0.1922, 0.0343, 0.2228], ["Ag", "4b", 0.2176, 0.6667, 0.0982], ["Ag", "4b", 0.2121, 0.6118, 0.824], ["Sn", "2a", 0, 0.7487, 0.475], ["Se", "2a", 0, 0.0051, 0.6129], ["Se", "2a", 0, 0.3131, 0.2028], ["Se", "2a", 0, 0.5004, 0.6221], ["Se", "2a", 0, 0.7912, 0.9556], ["Se", "4b", 0.2404, 0.2536, 0.8478]], "relaxed_in": "r²SCAN", "starting_structure": "a calculated one from the Open Quantum Materials Database"}, "values": {"sites": {"Ag1": {"Vzz_1e21_V_per_m2": 3.3, "asymmetry": 0.98}, "Ag2": {"Vzz_1e21_V_per_m2": -11.4, "asymmetry": 0.26, "Vzz_axis": "towards a neighbouring Se"}, "Ag3": {"Vzz_1e21_V_per_m2": 8.83, "asymmetry": 0.65, "Vzz_axis": "at 85° to its shortest bond (to Se)"}, "Ag4": {"Vzz_1e21_V_per_m2": -10.8, "asymmetry": 0.91, "Vzz_axis": "towards a neighbouring Se"}, "Ag5": {"Vzz_1e21_V_per_m2": -5.5, "asymmetry": 0.96, "Vzz_axis": "towards a neighbouring Se"}, "Sn": {"Vzz_1e21_V_per_m2": 2.88, "asymmetry": 0.03}, "Se1": {"Vzz_1e21_V_per_m2": 17.6, "asymmetry": 0.11}, "Se2": {"Vzz_1e21_V_per_m2": 4.76, "asymmetry": 0.54}, "Se3": {"Vzz_1e21_V_per_m2": 17.9, "asymmetry": 0.38}, "Se4": {"Vzz_1e21_V_per_m2": -6.0, "asymmetry": 0.6}, "Se5": {"Vzz_1e21_V_per_m2": 21.2, "asymmetry": 0.23}}}, "ground_state": {"method": "r²SCAN", "program": "dft", "energy_above_hull_meV_per_atom": 0, "magnetic_order": "none"}, "notes_on_the_results": {"notes": ["By Löwdin's projections, Ag2's d orbitals hold 9.88 electrons, and dxy + dx²−y² − (dxz + dyz)/2 − dz² is +0.06, with z along the axis of Vzz; Ag3's d orbitals hold 9.89 electrons, and dxy + dx²−y² − (dxz + dyz)/2 − dz² is −0.02, with z along the axis of Vzz; Ag4's d orbitals hold 9.89 electrons, and dxy + dx²−y² − (dxz + dyz)/2 − dz² is +0.06, with z along the axis of Vzz. These counts move charge from anions to cations, so they compare only between sites with like neighbours, and to about 0.03 electron. A positive imbalance makes Vzz more positive, but uneven p orbitals, which aren't counted, often outweigh it.", "Where the asymmetry is near 1, Vzz's sign and axis say little."]}, "run_times": {"this_property": ["r²SCAN single point with electric field gradients (30 atoms, 72 k-points): 63 s on 16 vCPUs (Intel Xeon).", "r²SCAN single point (30 atoms, 72 k-points): 82 s on 16 vCPUs (Intel Xeon).", "Together these used 39 vCPU-minutes."]}}